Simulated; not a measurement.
{"formula": "Sc5Se8", "space_group": "C2/m", "property": "Bader charges", "method": {"name": "r²SCAN+rVV10, with Bader's analysis of the density", "program": "our DFT code", "known_error": "In our tests on over 100 crystals, our DFT code's and VASP's mean charges of an element differed by 0.01 e in the median, and by about 0.3 e at most, in perchlorates, where our DFT code's match a calculation with all the electrons."}, "notes": ["Sites are numbered by element in the order of the structure's list, and are given only where an element's atoms differ by 0.05 e or more.", "A Bader charge is not an oxidation state: in a salt it's usually smaller, and in an alloy it also counts how the atoms share the space.", "Our own script averages the atoms' charges, and gives any maximum of the density on a bond between two like atoms of a non-metal or metalloid to those atoms.", "Electrons between the atoms, as in an electride, count as an atom's unless the density has a maximum there."], "structure": {"cell": {"a": 12.549, "b": 7.672, "c": 9.024, "beta": 132.95}, "sites": [["Sc", "2a", 0, 0, 0], ["Sc", "4h", 0, 0.2607, 0.5], ["Sc", "4i", 0.2708, 0, 0.0075], ["Se", "4i", 0.0261, 0, 0.3217], ["Se", "4i", 0.4544, 0, 0.6628], ["Se", "8j", 0.2102, 0.2401, 0.1696]], "relaxed_in": "r²SCAN+rVV10", "starting_structure": "a calculated one from the Alexandria database"}, "values": {"mean_charges_e": {"Sc": 1.78, "Se": -1.11}, "charges_of_unlike_sites_e": {"Se1": -1.14, "Se2": -1.03, "Se3": -1.14}, "mean_basin_volumes_Å3": {"Sc": 10.6, "Se": 33.1}}, "ground_state": {"method": "r²SCAN+rVV10", "program": "our DFT code", "energy_above_hull_meV_per_atom": 78, "magnetic_order": "none"}, "run_times": {"this_property": ["Our DFT code, r²SCAN+rVV10 single point with Bader charges (13 atoms, 294 k-points): 30 s on 16 vCPUs (AMD EPYC)."]}}